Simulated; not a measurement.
{"material": "amorphous C₈₄H₁₆ at 2.822 g/cm³", "nominal_atomic_percent": {"C": 84.0, "H": 16.0}, "how_its_cells_were_made": "Learned potentials (NEPs) cooled 6 melts of about 112 atoms (starting temperature 4000 K) at 35 to 560 K/ps, at the stated density. Of several coolings of each, the amorphous one of lowest energy was annealed by the learned potential PET-MAD. The amorphous ones were 6 from NEP89. VASP, in r²SCAN+rVV10 without spin, then relaxed each glass's atoms at 0 K. Springs hindered gas molecules from forming while it was hot. The density is an input. So fast a quench leaves far more dangling bonds than a real film has, and the composition may really crystallise or unmix.", "cell": "Number 4 of 6. One cell's values scatter about the glass's.", "atoms_in_the_cell": {"C": 94, "H": 18}, "structure": {"method": "A learned potential's quench, last relaxed in r²SCAN+rVV10 by our DFT code.", "cubic_cell_side_angstrom": 8.772, "positions_angstrom": {"C": [[1.36, 4.91, 2.19], [2.45, 6.84, 5.45], [4.02, 0.12, 6.82], [1.71, 4.13, 6.24], [7.74, 6.77, 8.65], [2.61, 3.11, 6.94], [0.08, 1.53, 3.28], [0.66, 4.87, 6.7], [7.87, 6.41, 5.3], [8.08, 1.61, 0.4], [3.52, 2.15, 5.7], [8.19, 5.35, 0.26], [4.48, 6.14, 1.8], [2.78, 2.0, 0.65], [7.82, 8.68, 7.28], [4.64, 8.75, 1.48], [2.06, 5.73, 4.44], [2.04, 4.44, 4.88], [5.89, 1.17, 5.64], [5.4, 2.87, 1.17], [1.76, 6.41, 0.05], [5.07, 6.85, 4.0], [8.58, 4.31, 7.82], [6.99, 5.85, 2.39], [6.68, 7.44, 2.32], [5.43, 0.15, 6.68], [2.16, 8.48, 3.54], [3.82, 3.92, 7.4], [1.7, 5.91, 3.09], [4.9, 5.39, 0.53], [7.69, 3.51, 6.86], [8.52, 7.57, 7.95], [3.07, 0.62, 5.82], [5.02, 2.37, 6.02], [0.09, 2.7, 1.06], [7.21, 4.73, 1.3], [2.32, 3.4, 3.94], [7.48, 1.42, 5.55], [3.86, 1.74, 3.21], [3.95, 4.91, 6.29], [3.46, 8.68, 8.12], [0.74, 8.55, 5.64], [3.03, 3.21, 1.52], [8.44, 1.25, 7.78], [1.58, 0.9, 6.11], [3.78, 7.42, 1.25], [5.62, 3.49, 5.22], [1.84, 3.48, 2.53], [1.97, 1.18, 1.6], [7.08, 4.04, 5.53], [5.65, 6.46, 2.7], [5.1, 2.02, 8.69], [1.91, 2.47, 8.14], [1.25, 1.18, 7.56], [1.6, 7.31, 2.68], [4.02, 1.02, 0.34], [3.03, 8.16, 4.75], [8.03, 3.52, 4.47], [4.26, 0.29, 2.88], [5.89, 4.32, 0.69], [3.22, 2.47, 4.33], [2.19, 7.44, 1.31], [3.36, 6.22, 6.53], [6.84, 5.49, 5.24], [0.23, 6.12, 5.98], [7.66, 3.32, 1.59], [7.21, 0.92, 1.45], [7.86, 2.19, 6.78], [1.18, 7.23, 6.22], [4.95, 2.9, 7.45], [0.81, 3.57, 8.76], [7.97, 0.52, 2.75], [6.23, 8.4, 1.23], [4.29, 7.96, 3.98], [6.41, 8.45, 7.54], [3.93, 7.29, 8.57], [4.28, 2.92, 2.22], [6.6, 2.29, 1.92], [3.75, 4.93, 8.5], [0.97, 5.14, 0.71], [0.95, 2.21, 2.21], [1.17, 7.43, 7.77], [7.46, 7.79, 4.84], [6.39, 7.53, 8.71], [8.07, 0.03, 5.76], [2.79, 0.75, 2.75], [7.45, 8.19, 3.35], [8.17, 2.19, 4.38], [5.28, 6.61, 8.4], [5.55, 5.8, 4.89], [1.87, 8.74, 8.21], [4.81, 4.68, 5.32], [3.05, 6.17, 8.08], [1.54, 8.71, 0.87]], "H": [[6.4, 7.79, 5.07], [0.52, 7.51, 2.59], [5.86, 3.45, 7.46], [6.03, 1.51, 8.48], [5.58, 0.87, 4.64], [3.13, 4.13, 0.87], [8.52, 4.21, 3.8], [4.55, 3.73, 2.9], [7.66, 5.74, 3.22], [1.31, 1.74, 5.47], [3.79, 5.55, 2.39], [4.19, 6.92, 6.46], [6.35, 2.25, 2.98], [6.26, 4.15, 8.48], [5.67, 3.17, 4.18], [0.89, 8.51, 4.55], [0.48, 8.54, 0.98], [5.52, 6.23, 7.41]]}}, "density": {"method": "It's an input.", "g_per_cm3": 2.82}, "pressure": {"method": "The static pressure at that density, in r²SCAN+rVV10 by our DFT code.", "known_error": "It was within 1.5 GPa of VASP's in 19 films. It depends on the quench, and isn't a prediction of a deposited film's stress.", "gpa": 8.7}, "thermal_conductivity": {"method": "Calculated by the harmonic theory of Allen and Feldman, in r²SCAN+rVV10 without spin, by our plane-wave PAW DFT code. That relaxed the cell's atoms again at its volume, to 0.003 eV/Å, and found its force constants by perturbation theory, at 500 eV and the k-point (¼, ¼, ¼). They were interpolated to 4×4×4 wavevectors. The long-ranged forces of the Born charges are left out in this cell, where the filled and empty levels at that k-point, which may be a defect's, lie within 0.5 eV, and the levels there are smeared by 0.05 eV. A mode's diffusivity sums its couplings to the others by the heat flux, and we gave that sum's delta function a Gaussian's standard deviation of 2.9 meV, which is four spacings of the lower half of the modes. The modes have Bose–Einstein statistics, and the structure is frozen at every temperature. Anharmonicity, the long free paths of sound waves, any electrons' heat and a film's interfaces are left out.", "known_error": "It failed its check, and can read far too low. For 17 films of silicon nitride, silicon and carbon at room temperature, it gave a median 0.7 of the measured value, and 0.4 to 1.0 for eight in ten. It told them apart no better than one constant does. Hydrogenated silicon came out at a third of the measured value, and a bulk diamond-like carbon at under a tenth. Three carbon films read 0.8 to 1.5 at room temperature, and 0.4 to 0.9 at 100 K.", "cautions": ["Some of these results are doubtful; see the notes after them."], "at_300_k_w_per_m_k": 1.99, "along_x_y_and_z_at_300_k_w_per_m_k": [1.76, 2.32, 1.88], "by_temperature_w_per_m_k": {"100 K": 0.447, "150 K": 0.859, "200 K": 1.28, "250 K": 1.66, "300 K": 1.99, "400 K": 2.49, "500 K": 2.82, "600 K": 3.05}, "notes_on_the_results": {"cautions": ["In this cell, halving or doubling the Gaussian changes the value at 300 K by 16%.", "In this cell, halving or doubling the Gaussian changes the value at 100 K by 47%."]}}, "run_times": ["r²SCAN+rVV10 relaxation, perturbation theory and Allen–Feldman sums in our DFT code (112 atoms): 429 s on 16 vCPUs (AMD EPYC)."]}